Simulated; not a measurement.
{"formula": "AlO(OH)", "space_group": "Pmn2_1", "property": "relaxed structure and ground state", "method": {"name": "revPBE+D3", "program": "dft", "in_general": "The crystal is relaxed with density functional theory in a plane-wave PAW code, using revPBE+D3, with spin. That is revPBE, a GGA functional, with the D3(BJ) correction for dispersion forces. DFT starts from a learned potential's guess (PET-MAD or PET-OMat) where that lies near the starting structure, and from the starting structure too where the guess goes far. A few collinear magnetic orders are tried wherever a moment survives, and the relaxation keeps the starting symmetry unless such an order lowers it. All this is at 0 K, for perfectly ordered crystals, without zero-point energy, spin–orbit coupling or a Hubbard U."}, "values": {"volume_Å3_per_atom": 7.1, "density_g_per_cm3": 3.51, "formation_energy_eV_per_atom": -2.245, "band_gap_eV": 6.02, "least_direct_gap_eV": 6.02, "magnetic_order": "none"}, "structure": {"cell": {"a": 2.842, "b": 4.226, "c": 4.727}, "sites": [["Al", "2a", 0, 0.2264, 0], ["O", "2a", 0, 0.0038, 0.3437], ["O", "2a", 0, 0.4979, 0.6454], ["H", "2a", 0, 0.3001, 0.5159]], "relaxed_in": "revPBE+D3", "starting_structure": "a measured one from the Crystallography Open Database", "before_relaxation": {"space_group": "Pmn2_1", "cell": {"a": 2.832, "b": 4.224, "c": 4.712}, "sites": [["Al", "2a", 0, 0.2251, 0], ["O", "2a", 0, 0.0013, 0.344], ["O", "2a", 0, 0.5008, 0.647], ["H", "2a", 0, 0.3002, 0.5166]]}}, "measured": ["Measured at an unlisted temperature: a = 2.832 Å, b = 4.224 Å and c = 4.712 Å (Komatsu et al., Physics and Chemistry of Minerals 38, 727, 2011; COD 1544547). That crystal was made under high pressure. The relaxed volume is 0.7% larger. In the measured cell, the relaxed fractional coordinates put every atom within 0.02 Å of its measured place."], "notes_on_the_results": {"notes": ["Relaxed AlO(OH): space group Pmn2_1, 8 atoms in the primitive cell, 7.10 Å³ per atom, 3.51 g/cm³", "Neighbours: Al has 6 O at 1.87 to 2.03 Å [AlO₆ octahedron, angles 84 to 99°]. O1 has 1 H at 1.49 Å on another atom and 3 Al (2 at 1.87 and 1 at 1.88 Å). O2 has 1 H at 1.04 Å and 3 Al (2 at 1.96 and 1 at 2.03 Å). H has 1 O at 1.04 Å, and faces 1 O at 1.49 Å (O–H···O 177°). The shortest Al–Al distance is 2.84 Å.", "Formation energy: −2.245 eV per atom, from fcc Al (space group Fm-3m), O₂ molecules and H₂ molecules.", "Magnetism: no moments survive from a start with parallel spins.", "Band gap (revPBE+D3): 6.02 eV, direct, at Γ."]}, "run_times": {"this_calculation": ["revPBE+D3 single point, 2 runs (8 atoms): 5 s (144 k-points, spin-polarised) and 6 s (648 k-points) on 4 vCPUs (AMD EPYC).", "revPBE+D3 relaxation (8 atoms, 144 k-points, 7 steps): 10 s on 4 vCPUs (AMD EPYC).", "revPBE+D3 single point with band energies, 2 runs (8 atoms, 144 k-points): 4 s (bands at 4 k-points) and 7 s (bands at 176 k-points) on 4 vCPUs (AMD EPYC).", "s-dftd3, D3 dispersion energies at several volumes (8 atoms): 1 s on 4 vCPUs (AMD EPYC).", "Together these used 2.2 vCPU-minutes."]}}